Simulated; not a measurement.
{"formula": "VS2", "space_group": "R3m", "property": "relaxed structure and formation energy", "method": {"name": "r²SCAN+rVV10", "program": "dft", "known_error": "On layered crystals in our tests, it missed measured formation enthalpies by 0.08 eV per atom and volumes by 1.9% on average. Its competing phases and elements may have used one too. Put on one zero, their energies agreed within 0.13 meV per atom in nine of ten, but about one magnetic run in fifty ended in another state."}, "notes": ["The hull is built from a list of measured and predicted phases of these elements, in the same method. Most of those were relaxed by a learned potential and then loosely by DFT, which in a few left the potential's cell as it was.", "In our tests the cohesive energies of 22 transition metals missed by 0.4 eV per atom on average, and a compound carries its elements' errors in proportion.", "A label such as S1 counts that element's sites, in the structure's order.", "The formation energy is relative to bcc V and orthorhombic S₈.", "Its gap is called direct or indirect in the zone of the magnetic cell, which is twice as large as the crystal's primitive cell and folds its bands.", "r²SCAN+rVV10 can choose the wrong magnetic order, or give one to a crystal that really has none."], "caution": "Some of these results are doubtful; see the notes after them.", "values": {"formation_energy_eV_per_atom": -1.05, "energy_above_hull_meV_per_atom": 13, "cohesive_energy_eV_per_atom": 4.75, "band_gap_eV": 0.1, "gap_is_direct": false, "least_direct_gap_eV": 0.79, "density_g_per_cm3": 3.61, "volume_Å3_per_atom": 17.65, "magnetic_order": "antiferromagnetic", "kind_of_order_is_decided_in_this_method": false, "net_moment_μB_per_formula_unit": 0.0, "dimensions_of_bonding": 2, "is_polar": true, "nearest_neighbours_Å": {"V–S": 2.36}, "neighbours": {"V": "6 S at 2.36 Å and 6 V at 3.18 Å [VS₆ trigonal prism]", "S1": "3 V at 2.36 Å", "S2": "3 V at 2.36 Å"}, "lowest_mixture_of_other_formulas": [{"formula": "V5S8", "space_group": "C2/m", "share_of_atoms": 0.722, "formation_energy_eV_per_atom": -1.218, "structure_is_from": "the Materials Project"}, {"formula": "VS4", "space_group": "C2/c", "share_of_atoms": 0.278, "formation_energy_eV_per_atom": -0.661, "structure_is_from": "the Materials Project"}], "energy_above_that_mixture_meV_per_atom": 13}, "structure": {"cell": {"a": 3.175, "c": 18.193}, "sites": [["V", "3a", 0, 0, 0], ["S", "3a", 0, 0, 0.2521], ["S", "3a", 0, 0, 0.4148]], "relaxed_in": "r²SCAN+rVV10", "before_relaxation": {"source": "a calculated one from the Alexandria database", "space_group": "R3m", "cell": {"a": 3.179, "c": 19.618}, "sites": [["V", "3a", 0, 0, 0], ["S", "3a", 0, 0, 0.2575], ["S", "3a", 0, 0, 0.4092]]}}, "notes_on_the_results": {"notes": ["DFT reaches this structure both by itself and after a learned potential has taken the relaxation's first steps. No distortion of lower symmetry was looked for, except any that an order of spins or orbitals brings, so the crystal may be unstable against one.", "Through its 6 S, V shares edges with 6 V.", "The strongest bonds, judged by their lengths, form layers, and the shortest contact between those is S–S at 3.60 Å.", "Another structure of this formula, one from the Materials Project in space group P6_3/mmc, lies 1 meV per atom above the crystal, which counts as a tie, and has nearly the same volume.", "The magnetic order is undecided, since the lowest states are too close to rank with confidence.", "Calculated moments can open a gap as narrow as this crystal's in one that is really a metal, as r²SCAN's do in TaSe₂, though a real gap may also be wider."]}, "run_times": {"relaxation_and_ground_state": ["The learned potential PET-OMat, first guess at the structure, which DFT may not use (3 atoms): 13 s on 4 vCPUs (Intel Xeon).", "r²SCAN+rVV10 single point, 9 runs: from 7 s (3 atoms, 196 k-points, spin-polarised) to 13 s (3 atoms, 1,600 k-points, spin-polarised, light settings) on 4 vCPUs, summing to 85 s.", "r²SCAN+rVV10 single point, 8 runs (spin-polarised, light settings): from 8 s (6 atoms, 432 k-points) to 16 s (12 atoms, 400 k-points) on 16 vCPUs (AMD EPYC), summing to 81 s.", "r²SCAN+rVV10 relaxation, 4 runs (3 atoms, spin-polarised): from 7 s (338 k-points, 2 steps) to 22 s (432 k-points, 9 steps) on 4 vCPUs (AMD EPYC), summing to 58 s.", "r²SCAN+rVV10 relaxation, 4 runs (spin-polarised): from 5 s (6 atoms, 196 k-points, 2 steps) to 27 s (6 atoms, 2,312 k-points, 6 steps) on 16 vCPUs (AMD EPYC), summing to 56 s.", "r²SCAN+rVV10 single point with band energies, 3 runs (6 atoms, 2,312 k-points, spin-polarised): from 10 s (bands at 11 k-points) to 20 s (bands at 149 k-points) on 16 vCPUs (AMD EPYC), summing to 44 s.", "Together these used 59 vCPU-minutes."]}}